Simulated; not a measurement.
{"film": "amorphous In–Ga–Zn oxide (In:Ga:Zn = 1:2:1)", "defect": "an oxygen vacancy", "series": "Oxygen vacancies in amorphous In–Ga–Zn oxide (In:Ga:Zn = 1:2:1), from site to site", "method": "Plane-wave PAW DFT in our DFT code, at the one k-point (¼, ¼, ¼) and at the film's own fixed lattice. r²SCAN found the structures, with the middle of a smooth cutoff at 330 eV in the searches and then at 540 eV. HSE06, DD-PBE0 and HISS are single points at those structures, at 510 eV. DD-PBE0 has 1/ε∞ = 0.287 of exact exchange, by the film's calculated ε∞, and HISS is a double range-separated hybrid. An even number of electrons was relaxed without spin, and then tested for a lower magnetic state in r²SCAN, but in the hybrids only at saddles with a narrow gap. \"HSE06, relaxed\" is no single point, but has each structure converged again in HSE06. At each charge DFT relaxed starting structures about the site, and for a full shell that stayed there a learned potential proposed more. The lowest form at the site was taken, which needn't be the lowest in the cell. Where hops were searched, it then settled, step by step, into any lower minimum that it reaches with its electrons kept, either over less than 0.2 eV or, if that minimum is no hop away, by a way no higher than its lowest hop. Values are for the settled form unless they say otherwise. A vacancy lies at that O site of the perfect film which is left over when all O are matched to those by the least movement, so it can move while trapped electrons stay on some of the same metals. An ionised one often settles at another site, and its main level then includes that move. Annealing, which wasn't done, would let an ionised one find lower sites and the glass close up further about it, and so raise its levels. A formation energy has the Fermi level at the conduction edge, counts O from ½O₂ and H from ½H₂ at rest, and has Kumagai and Oba's correction for a charge's images. A level (q/q′) is the Fermi level at which those charges tie. Levels are counted from the same method's conduction edge in the perfect cell, with its atoms at rest, so a negative one is in the gap and a positive one in the band. That edge is at Γ, from a 2×2×2 mesh. Electrons that spread over more than a quarter of the atoms are the band's, and give no value. Atoms' shares and charges, lengths and harmonic wavenumbers are r²SCAN's. A free energy adds the ideal gas and three modes for each atom that comes or goes, and no other change in the film's vibrations or edges. To see whether the glass itself had relaxed, each full shell's form was undone, with any missing O put back in the best of up to 25 holes. A form one hop away wasn't, and may include such a gain. It's the end of one of the lowest few hops, and others may end lower. In, Ga and Zn count as bonded to O within 2.65, 2.35 and 2.5 Å, and to H within 2.45, 2.2 and 2.25. A bond to O is broken or made if it passes that by 0.15 Å on both sides. Coordinates are in Å from the O, the vacant site, the H or the middle of two H.", "film's_making": "The film is modelled by 8 cubic, periodic and stoichiometric cells of 171 atoms, with no surface and no hydrogen of their own. A learned potential cooled each from a melt, at 10 K/ps from 1,900 to 700 K, at no pressure. r²SCAN relaxed the cells to zero pressure, though a cube keeps a shear stress of about 1 GPa, and aged them: it put a vacancy (neutral, and +2) or a proton at each O, or a hydride beside each metal atom, relaxed, undid that and relaxed again, and kept any form that was over 0.04 eV lower with no O–O or metal–metal bond. A wider search can still find lower ones. A sputtered or ALD film isn't made so, and its structure may differ.", "known_errors": "At 34 sites r²SCAN's search was repeated with twice the effort and another seed. Of their 60 forms, 49 kept their energy within 0.05 eV. Seven came out lower, by up to 0.4 eV (about 30% of r²SCAN's gap), and four higher, by up to 0.75. Forms in five compositions were relaxed again in cells eight times as large, in r²SCAN at the lower cutoff and with no new search. Some bare vacancies then gave their electrons to the band, and fell by 0.4 to 1.5 eV (30% of r²SCAN's gap or more), so the small cell can hold forms that a film wouldn't. They were all three neutral ones whose filled level lay within 0.3 eV of the conduction edge, three of 13 from there to 0.7, and seven of nine at +1 within 0.6, but none of 13 deeper forms. With electrons kept at the defect, 39 levels moved by 0.05 eV (root mean square; 4% of that gap), and 81 formation energies by 0.06, but 20 others, in which more than five atoms move over 0.5 Å, by 0.18 (15%). At the same structures, 16 r²SCAN levels differed in VASP by 0.04 eV, and 40 formation energies by 0.07 (root mean squares; 3 and 5% of the gap). From each method's conduction edge, 29 levels lay on average 0.57 eV higher in r²SCAN than in the RPA with G₀W₀'s edge, and 0.40 higher in HSE06 (19 and 14% of G₀W₀'s gap). DD-PBE0's and HISS's differed from the RPA's by 2 and 5% of it (root mean squares), though their gaps are 17% wider. Where the ionised vacancy barely stays at its site, how far it settles depends on the search. ", "lab_check": "We found no measured thermodynamic level or formation energy of this defect in an amorphous film, so those and their trends with composition are unchecked. In crystalline ZnO, each method makes the vacancy deep, with no stable +1 charge, as is observed. Its filled level's depth there was 32% (1.0 eV) less than its absorption peak's energy in HSE06, which misses our bar of 0.8 eV, and 9 to 11% less in DD-PBE0 and HISS. With no bar set, 53 neutral vacancies' filled levels in amorphous InGaZnO₄ were compared with the mean optical depths of states in two sorts of transistor, which were put down to vacancies only by comparison with DFT. On average HSE06's were 17 and 31% too shallow, DD-PBE0's 36 and 13% too deep, and HISS's within 15%. HSE06's gap of amorphous InGaZnO₄ is 21% under measured ones, and DD-PBE0's and HISS's are 8 to 9% over.", "cell": {"atoms": "In18 Ga36 Zn18 O99", "side_Å": 13.03, "film's_density_g/cm³": 5.66}, "site": "cell 5, site 157 (In2GaZn), an O that was chosen at random, apart from its cell's others", "that_O_in_the_perfect_film": {"its_metals_(and_how_many_O_each_has)": "Zn at 1.99 Å (4 O), In at 2.16 Å (6 O), Ga at 2.18 Å (5 O), In at 2.23 Å (6 O)", "Bader_charge_e": -1.33, "electron's_potential_energy_over_the_mean_at_O_eV": 0.48, "atoms_within_3.5_Å_xyz": "O 0.00 0.00 0.00; Zn -1.26 1.50 0.37; In 0.64 -2.03 -0.40; Ga -0.25 0.42 -2.12; In 1.09 0.16 1.94; O -1.62 1.59 -1.51; O 1.41 1.30 -2.03; O 0.06 -1.44 -2.48; O 1.27 -1.96 1.74; O -2.69 0.69 1.39; O 2.81 0.93 1.04; O 2.69 -1.55 -0.67; In 3.10 0.46 -0.94; O -1.29 -2.95 -0.69; O -0.39 -0.49 3.40; O 0.74 2.14 2.66"}, "cell's_gap_eV": {"r²SCAN": 1.58, "HSE06": 2.73, "DD-PBE0": 3.8, "HISS": 3.62, "HSE06, relaxed": 2.77}, "calculated_static_permittivity_in_the_correction": 12.2, "charges": [{"charge": "+2", "starting_structures": "29, of which 3 went to another place or bonding", "film's_change": {"furthest_move": "Zn by 0.54 Å", "move_over_0.5_Å": "1 Zn and 1 In", "bonds_broken": "1 In–O and 1 Zn–O", "bonds_made": "1 In–O"}, "atoms_within_3.5_Å_xyz": "In 0.69 -2.18 -0.52; In 1.23 0.19 2.15; Ga -0.35 0.49 -2.44; Zn -1.64 1.90 0.38; O -0.14 -1.32 -2.28; O -1.54 1.57 -1.48; O 1.18 -1.85 1.59; O 1.29 1.28 -2.01; O -2.60 0.58 1.25; O 2.70 0.98 0.95; O 2.66 -1.53 -0.70; O -1.29 -2.97 -0.59; In 3.13 0.47 -1.00; O -0.38 -0.46 3.40", "formation_energy_eV": {"r²SCAN": 4.13, "HSE06": 4.35, "DD-PBE0": 5.26, "HISS": 5.23, "HSE06, relaxed": 4.4}, "of_which_the_images'_correction_in_r²SCAN_eV": 0.48, "a_lower_form_one_hop_away": {"hop": "the vacancy moves", "barrier_in_r²SCAN_eV": 0.46, "formation_energy_eV": {"r²SCAN": 3.01, "HSE06": 3.24, "DD-PBE0": 4.17, "HISS": 4.16, "HSE06, relaxed": 3.28}}}, {"charge": "+1", "starting_structures": "3", "trapped_electrons": {"of_the_highest_filled_level": "In with 5 O has 18% (and gains 0.33 e), Zn with 3 O has 18% (and gains 0.20 e), In with 5 O has 6% (and gains 0.11 e)", "closest_of_those_metals": "In–Zn at 3.10 Å, against 3.13 in the perfect film"}, "film's_change": {"furthest_move": "In by 0.55 Å", "move_over_0.5_Å": "1 In", "bonds_broken": "1 In–O and 1 Zn–O", "bonds_made": "1 In–O"}, "trapped_electrons'_Kohn–Sham_level_eV": {"r²SCAN": -0.62, "HSE06": -1.14, "DD-PBE0": -2.07, "HISS": -1.65, "HSE06, relaxed": -1.15}, "formation_energy_eV": {"r²SCAN": 4.04, "HSE06": 4.06, "DD-PBE0": 4.55, "HISS": 4.68, "HSE06, relaxed": 4.1}, "of_which_the_images'_correction_in_r²SCAN_eV": 0.12}, {"charge": "0", "starting_structures": "32", "trapped_electrons": {"of_the_highest_filled_level": "Zn with 3 O has 20% (and gains 0.41 e), In with 5 O has 18% (and gains 0.59 e), In with 5 O has 6% (and gains 0.16 e)", "closest_of_those_metals": "Zn–In at 2.66 Å, against 3.13 in the perfect film"}, "film's_change": {"furthest_move": "In by 0.56 Å", "move_over_0.5_Å": "1 In", "bonds_broken": "1 In–O and 1 Zn–O", "bonds_made": "1 In–O"}, "atoms_within_3.5_Å_xyz": "Zn -1.02 1.36 0.38; In 0.94 0.31 1.83; In 0.59 -2.00 -0.34; Ga -0.32 0.47 -2.43; O -1.56 1.50 -1.48; O -0.12 -1.35 -2.32; O 1.31 1.30 -2.02; O 1.26 -1.90 1.75; O -2.61 0.68 1.33; O 2.62 -1.49 -0.62; O 2.75 1.05 1.01; In 3.10 0.49 -0.93; O -1.34 -2.94 -0.58", "trapped_electrons'_Kohn–Sham_level_eV": {"r²SCAN": -0.59, "HSE06": -1.15, "DD-PBE0": -2.07, "HISS": -1.62, "HSE06, relaxed": -1.22}, "formation_energy_eV": {"r²SCAN": 3.78, "HSE06": 3.56, "DD-PBE0": 3.61, "HISS": 3.9, "HSE06, relaxed": 3.56}}], "level_(+2/0)_from_the_conduction_edge_eV": {"r²SCAN": -0.18, "HSE06": -0.4, "DD-PBE0": -0.83, "HISS": -0.66, "HSE06, relaxed": -0.42}, "that_level_with_the_lower_forms_one_hop_away_eV": {"r²SCAN": 0.39, "HSE06": 0.16, "DD-PBE0": -0.28, "HISS": -0.13, "HSE06, relaxed": 0.14}, "stable_charge_at_the_conduction_edge,_before_any_hop": {"r²SCAN": "0", "HSE06": "0", "DD-PBE0": "0", "HISS": "0", "HSE06, relaxed": "0"}, "those_methods_agree_on_it": true, "levels_with_every_charge_at_the_chosen_site_eV": {"(+2/+1)": {"r²SCAN": -0.1, "HSE06": -0.28, "DD-PBE0": -0.72, "HISS": -0.55, "HSE06, relaxed": -0.3}, "(+1/0)": {"r²SCAN": -0.25, "HSE06": -0.51, "DD-PBE0": -0.94, "HISS": -0.78, "HSE06, relaxed": -0.54}}, "correlation_energy_U_there,_the_second_electron's_level_less_the_first's_eV": {"r²SCAN": -0.16, "HSE06": -0.22, "DD-PBE0": -0.22, "HISS": -0.24, "HSE06, relaxed": -0.24}, "repeats": [{"method": "Exact exchange with RPA correlation in our DFT code, on r²SCAN's orbitals, with a screening cutoff of 200 eV and at the same k-point and structures. The program warns of so coarse a mesh, but in one InGaZnO₄ cell a 2×2×2 one moved a level and two barriers by under 0.01 eV (about 1% of a barrier). The gap and the edge are G₀W₀'s, on r²SCAN, with a 2×2×2 mesh and a screening cutoff of 100 eV, and the images' correction is r²SCAN's.", "cell's_gap_eV": 3.32, "level_(+2/0)_from_the_conduction_edge_eV": -0.79}], "notes": ["In r²SCAN, HSE06 and relaxed HSE06, the other charge is the stable one after that hop."], "note_on_the_runs": "A run of rough relaxations has up to four, with the time of all and the steps of the longest.", "run_times": ["rough r²SCAN relaxations of a search, in our DFT code, 23 runs (170 to 171 atoms): 49 to 439 s each on 8 vCPUs (AMD EPYC, Intel Xeon).", "relaxations with a learned potential, and not DFT, 2 runs (170 atoms): 4 to 7 s each on one shared H100.", "r²SCAN relaxation and single point, in our DFT code, 6 runs (170 to 171 atoms): 199 to 333 s each on 8 vCPUs (AMD EPYC).", "single points in HSE06, DD-PBE0, HISS, with the search for lower states, in our DFT code, 4 runs (170 to 171 atoms): 43 to 96 s each on one H200.", "HSE06 relaxation and single point, in our DFT code, 4 runs (170 to 171 atoms): 21 to 48 s each on one H200.", "the molecule O₂ in each method, in our DFT code (2 atoms): 88 s on one H200.", "r²SCAN force constants by finite differences, in our DFT code (171 atoms): 303 s on 8 vCPUs (AMD EPYC).", "single point with r²SCAN, then GW, in our DFT code (171 atoms): 41 s on one H200.", "single point with r²SCAN, then the RPA, in our DFT code, 2 runs (170 atoms): 91 to 94 s each on one H200.", "single points in r²SCAN, HSE06, DD-PBE0, HISS, with the search for lower states, in our DFT code (171 atoms): 123 s on one H200.", "single points in HSE06, with the search for lower states, in our DFT code (171 atoms): 34 s on one H200."]}